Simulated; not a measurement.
{"formula": "BaRuO4F", "space_group": "P-1", "property": "magnetic ground state among collinear orders", "method": {"name": "r²SCAN", "program": "dft", "known_error": "On insulators without a U in our tests, it told rightly whether a magnet has a net moment or is an antiferromagnet in 124 of 135, missed measured ordered moments by 0.4 μB on average, and gave an order to 9 of 22 that really have none. Its competing phases and elements may have used any of our builds. Put on one zero, their energies agreed within 0.13 meV per atom in nine of ten, but about one magnetic run in fifty ended in another state."}, "notes": ["The moments are spins alone, and a site's is that within a sphere whose radius is about 0.4 of its atom's shortest bond. That holds only a third to three quarters of a 4d or 5d ion's spin.", "A label such as O1 counts that element's sites, in the structure's order."], "caution": "Some of these results are doubtful; see the notes after them.", "structure": {"cell": {"a": 4.772, "b": 7.15, "c": 7.769, "alpha": 67.46, "beta": 72.46, "gamma": 89.09}, "sites": [["Ba", "2i", 0.1389, 0.3552, 0.2463], ["Ru", "2i", 0.3764, 0.1463, 0.7382], ["O", "2i", 0.11, 0.9438, 0.8411], ["O", "2i", 0.2245, 0.3512, 0.6008], ["O", "2i", 0.3172, 0.9181, 0.4093], ["O", "2i", 0.497, 0.7783, 0.1118], ["F", "2i", 0.3027, 0.5777, 0.8748]], "relaxed_in": "r²SCAN", "starting_structure": "a calculated one from the Alexandria database"}, "values": {"magnetic_order": "antiferromagnetic", "kind_of_order_is_decided_in_this_method": true, "net_moment_μB_per_formula_unit": 0.0, "site_moments_μB": {"Ru": [0.36, -0.36], "O1": [0.07, -0.07], "O3": [0.11, -0.11], "O4": [0.07, -0.07], "O2": [0.11, -0.11]}, "list_of_orders": [{"order": "the ground state's order (spins opposed in all of the Ru–Ru pairs at 4.31 Å, none at 4.33 Å, all at 4.77 Å and none at 4.89 Å)", "energy_meV_per_magnetic_atom": -2.7}, {"order": "spins opposed in all of the Ru–Ru pairs at 4.31 Å, none at 4.33 Å, 2/3 at 4.77 Å and none at 4.89 Å", "energy_meV_per_magnetic_atom": -2.1}, {"order": "spins opposed in none of the Ru–Ru pairs at 4.31 Å, none at 4.33 Å, 1/3 at 4.77 Å and none at 4.89 Å", "energy_meV_per_magnetic_atom": -1.3}, {"order": "spins opposed in none of the Ru–Ru pairs at 4.31 Å, all at 4.33 Å, 2/3 at 4.77 Å and all at 4.89 Å", "energy_meV_per_magnetic_atom": -1.2}, {"order": "parallel spins", "energy_meV_per_magnetic_atom": 0}]}, "ground_state": {"method": "r²SCAN", "program": "dft", "energy_above_hull_meV_per_atom": 71}, "notes_on_the_results": {"notes": ["By their coarse meshes of k-points, the list's energies can be several meV off.", "The crystal's relaxation began in space group C2/m with 14 atoms in the primitive cell, and didn't keep that symmetry.", "Spins are opposed in all of the Ru–Ru pairs at 4.31 Å and in none at 4.33 Å. The spins form (1 −1 0) layers 1.8 to 2.1 Å apart, two up and two down.", "This is the lowest state found from 35 collinear starts. The list's distances and energies, per Ru, are from rougher runs with fewer k-points, on one structure close to the final one. With the two compared states relaxed and with the full k-points, this state lies 2.6 meV per Ru below parallel spins. The list leaves out further states.", "Parallel spins end 497 meV per Ru lower from a later start than from their first one, which may come from another structure, other moments or another filling of the orbitals.", "Without a U, the gap in r²SCAN of a compound with moments on an open d shell can be several times too narrow.", "The ground state leaves out spin–orbit coupling, which is strong on Ru, and can change or remove the moments, and with them the order and any gap."]}}